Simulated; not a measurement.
{"formula": "AgAuGa4", "space_group": "P4/mmm", "property": "relaxed structure and formation energy", "method": {"name": "r²SCAN", "program": "our DFT code", "known_error": "On alloys and other crystals with few anions or none in our tests, it missed measured formation enthalpies by 0.05 eV per atom and volumes by 1.5% on average. Its competing phases and elements may have used any of our builds. Put on one zero, their energies agreed within 0.13 meV per atom in nine of ten, but about one magnetic run in fifty ended in another state."}, "notes": ["A learned potential took the relaxation's first steps, and DFT finished it. No distortion of lower symmetry was looked for, except any that an order of spins or orbitals brings, so the crystal may be unstable against one.", "The values with spin–orbit coupling rest on a further run, with no atom moved. All the others leave it out. In our tests on six compounds, our DFT code and VASP differed by 0.01 eV per atom on average in the coupling's effect on the formation energy.", "The hull is built from a list of measured and predicted phases of these elements, in the same method. Most of those were relaxed by a learned potential and then loosely by DFT, which in a few left the potential's cell as it was.", "In our tests the cohesive energies of 22 transition metals missed by 0.4 eV per atom on average, and a compound carries its elements' errors in proportion.", "The states at the Fermi level are averaged over about 0.1 eV.", "The formation energy is relative to fcc Ag, fcc Au and α-Ga.", "Our list of phases has no other structure of this formula, so none was compared."], "structure": {"cell": {"a": 4.326, "c": 6.117}, "sites": [["Ag", "1a", 0, 0, 0], ["Au", "1d", 0.5, 0.5, 0.5], ["Ga", "4i", 0, 0.5, 0.2516]], "relaxed_in": "r²SCAN", "before_relaxation": {"source": "a calculated one from the Alexandria database", "space_group": "P4/mmm", "cell": {"a": 4.528, "c": 5.892}, "sites": [["Ag", "1a", 0, 0, 0], ["Au", "1d", 0.5, 0.5, 0.5], ["Ga", "4i", 0, 0.5, 0.2504]]}}, "values": {"formation_energy_eV_per_atom": -0.07, "energy_above_hull_meV_per_atom": 45, "cohesive_energy_eV_per_atom": 3.01, "band_gap_eV": 0.0, "states_at_fermi_level_per_eV_per_atom": 0.29, "unenhanced_sommerfeld_coefficient_mJ_per_K2_per_mol_of_atoms": 0.68, "density_g_per_cm3": 8.47, "volume_Å3_per_atom": 19.08, "magnetic_order": "none", "formation_energy_with_spin_orbit_eV_per_atom": -0.085, "band_gap_with_spin_orbit_eV": 0.0, "states_at_fermi_level_with_spin_orbit_per_eV_per_atom": 0.29, "dimensions_of_bonding": 3, "is_polar": false, "nearest_neighbours_Å": {"Au–Ga": 2.64, "Ag–Ga": 2.65}, "neighbours": {"Ag": "8 Ga at 2.65 Å [cube]", "Au": "8 Ga at 2.64 Å [cube]", "Ga": "2 Au at 2.64 Å, 2 Ag at 2.65 Å and 6 Ga (1 at 3.04, 4 at 3.06 and 1 at 3.08 Å)"}, "lowest_mixture_of_other_formulas": [{"formula": "AuGa2", "space_group": "Fm-3m", "share_of_atoms": 0.5, "formation_energy_eV_per_atom": -0.225, "structure_is_from": "the Materials Project"}, {"formula": "Ga", "share_of_atoms": 0.278}, {"formula": "Ag3Ga", "space_group": "R3", "share_of_atoms": 0.222, "formation_energy_eV_per_atom": -0.014, "structure_is_by_analogy": true}], "energy_above_that_mixture_meV_per_atom": 45}, "notes_on_the_results": {"notes": ["No lower state came from starting with parallel spins."]}, "run_times": {"relaxation_and_ground_state": ["The learned potential PET-MAD, first guess at the structure, which DFT may not use (6 atoms): 10 s on 4 vCPUs (AMD EPYC).", "Our DFT code, r²SCAN single point, 5 runs (6 atoms): from 7 s (256 k-points, light settings) to 12 s (768 k-points) on 4 vCPUs (AMD EPYC), summing to 48 s.", "Our DFT code, r²SCAN relaxation (6 atoms, 360 k-points, 4 steps): 13 s on 4 vCPUs (AMD EPYC).", "Our DFT code, r²SCAN single point with band energies (6 atoms, 392 k-points, bands at 186 k-points): 15 s on 4 vCPUs (AMD EPYC).", "Our DFT code, r²SCAN single point with density of states (6 atoms, 245 k-points, 1,960-point k-mesh for the density of states): 11 s on 4 vCPUs (AMD EPYC).", "Our DFT code, r²SCAN+SOC single point with density of states (6 atoms, 245 k-points, 1,960-point k-mesh for the density of states): 17 s on 16 vCPUs (AMD EPYC).", "Together these used 11 vCPU-minutes."]}}